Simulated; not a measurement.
{"formula": "AgInO2", "space_group": "P6_3/mmc", "property": "Seebeck coefficient against doping and temperature", "of": {"carriers": "holes"}, "method": {"name": "Boltzmann equation at a constant relaxation time, on r²SCAN's bands with spin–orbit coupling", "program": "The DFT code and BoltzTraP2 26.3.1", "known_error": "In our tests on 18 doped crystals with gaps under 1 eV in r²SCAN, it missed 76 measured coefficients by 24 μV/K in the median, and nine in ten by under 100. Our checks add no k-points between the lines that a note describes, so a value can occasionally be off by several times what they show, above all where many bands cross near an edge, as in a supercell."}, "notes": ["Each mass is that of one parabolic band with as many holes and the same conductivity or Seebeck coefficient. Those are of the holes alone, and count the undoped crystal's own among them.", "The values without an axis are for grains of all orientations side by side.", "While one sign of carrier conducts, the coefficient depends on how the relaxation time changes with energy, and not on its length. The second set of values has scattering in proportion to the density of states, which in doped crystals missed measurements by more, nearly always falling short, and sometimes had the wrong sign.", "Doping only moves the Fermi level in the static crystal's bands, which is crude at 10²¹ per cm³. Phonon drag and polarons are left out, and whether the crystal can be so doped or so heated isn't calculated.", "The remaining notes are on the crystal's structure and ground state.", "r²SCAN puts Cu's and Ag's filled d levels too high, so such a compound's gap is typically 0.8 to 1.5 eV too narrow, and can close."], "caution": "Some of these results are doubtful; see the notes after them.", "values": {"net_doping_per_cm3": [1e+18, 1e+19, 1e+20, 1e+21], "seebeck_coefficient_microvolt_per_K": {"300 K": [785, 587, 388, 188], "600 K": [691, 629, 432, 230], "900 K": [-169, 405, 450, 252]}, "seebeck_coefficient_with_scattering_by_density_of_states_microvolt_per_K": {"300 K": [810, 612, 414, 214], "600 K": [-555, 540, 454, 252], "900 K": [-385, -426, 317, 273]}, "seebeck_coefficient_by_axis_microvolt_per_K": {"a": {"300 K": [784, 586, 387, 188], "600 K": [722, 631, 433, 232], "900 K": [-104, 458, 454, 256]}, "c": {"300 K": [788, 590, 391, 190], "600 K": [594, 623, 427, 224], "900 K": [-282, 253, 434, 238]}}, "conductivity_over_relaxation_time_1e18_per_ohm_m_s": {"300 K": [0.014, 0.14, 1.4, 14], "600 K": [0.016, 0.15, 1.5, 15], "900 K": [0.19, 0.2, 1.5, 15]}, "conductivity_over_relaxation_time_by_axis_1e18_per_ohm_m_s": {"a": {"300 K": [0.016, 0.16, 1.6, 16], "600 K": [0.018, 0.17, 1.7, 17], "900 K": [0.18, 0.22, 1.8, 18]}, "c": {"300 K": [0.0093, 0.093, 0.93, 9.6], "600 K": [0.012, 0.1, 1.0, 10], "900 K": [0.21, 0.15, 0.99, 9.9]}}, "undoped_seebeck_coefficient_microvolt_per_K": {"600 K": -372, "900 K": -232}, "undoped_seebeck_coefficient_with_scattering_by_density_of_states_microvolt_per_K": {"600 K": -563, "900 K": -369}, "undoped_seebeck_coefficient_by_axis_microvolt_per_K": {"a": {"600 K": -311, "900 K": -180}, "c": {"600 K": -471, "900 K": -316}}, "undoped_conductivity_over_relaxation_time_1e18_per_ohm_m_s": {"600 K": 0.013, "900 K": 0.22}, "undoped_conductivity_over_relaxation_time_by_axis_1e18_per_ohm_m_s": {"a": {"600 K": 0.012, "900 K": 0.2}, "c": {"600 K": 0.014, "900 K": 0.24}}, "undoped_carriers_of_each_sign_per_cm3": {"600 K": 1.3e+17, "900 K": 2.3e+18}, "fermi_level_below_the_valence_band_top_eV": {"300 K": [-0.18, -0.12, -0.06, 0.01], "600 K": [-0.4, -0.28, -0.16, -0.03], "900 K": [-0.54, -0.44, -0.26, -0.07]}, "conductivity_mass_in_electron_masses": {"300 K": [2.1, 2.1, 2.1, 2.0], "600 K": [1.9, 1.9, 1.9, 1.9], "900 K": [1.9, 1.9, 1.9, 1.8]}, "seebeck_mass_in_electron_masses": {"300 K": [9.6, 9.6, 9.5, 8.7], "600 K": [6.7, 6.7, 6.7, 6.2], "900 K": [5.3, 5.3, 5.3, 5.0]}, "highest_power_factor_over_relaxation_time_1e10_W_per_m_K2_s": {"300 K": 49, "600 K": 79, "900 K": 97}, "doping_at_that_power_factor_per_cm3": {"300 K": 1e+21, "600 K": 1e+21, "900 K": 1e+21}, "seebeck_coefficient_at_that_power_factor_microvolt_per_K": {"300 K": 188, "600 K": 230, "900 K": 252}, "gap_of_these_bands_eV": 0.74}, "structure": {"cell": {"a": 3.284, "c": 12.636}, "sites": [["Ag", "2c", "1/3", "2/3", 0.25], ["In", "2a", 0, 0, 0], ["O", "4f", "1/3", "2/3", 0.0851]], "relaxed_in": "r²SCAN", "starting_structure": "a calculated one from the Open Quantum Materials Database"}, "ground_state": {"method": "r²SCAN", "program": "dft", "energy_above_hull_meV_per_atom": 0, "magnetic_order": "none"}, "notes_on_the_results": {"notes": ["The undoped crystal's own electrons and holes change the coefficient by 10 μV/K or more up to 10¹⁸ per cm³ at 600 K and up to 10¹⁹ at 900 K, and the second set's often at heavier doping and lower temperature too. Those values, of which some even have their sign reversed, hang on the gap, and on giving electrons and holes the same relaxation time. r²SCAN usually makes a gap too narrow. HSE06 gives these bands a gap of 1.64 eV.", "The bands have a gap of 0.74 eV, against a gap of 0.75 eV without spin–orbit coupling.", "The sums count the calculated bands' states within 1.2 eV of the band edges, with BoltzTraP2's limit on the Fermi function's argument (fd._FD_XMAX) set to 60. For the second set, our script finds the mean squared velocity at each energy in bins of 0.005 meV, on up to eight randomly shifted k-meshes.", "BoltzTraP2 interpolated the bands from 419 k-points that symmetry leaves distinct, and misses further points near the edges by about 1 meV. The crystal's lattice planes lie up to 12.6 Å apart, so each k-point near a band edge was put on a line of 12 across the zone, at right angles to those planes. As a check, the sums were repeated with lines of half as many, and with a Fourier series that is smoother from one line to the next, each time with other random shifts. That changes the given tables of Seebeck coefficients and conductivities by 3% or less, with a coefficient's size taken as at least 86 μV/K and at most 500.", "The undoped values hang on the gap, and the coefficient above all on the assumption that electrons and holes have the same relaxation time. At 300 K so few carriers cross the gap that they aren't given.", "The highest power factor is sought among the dopings of 10¹⁷ to 10²¹ per cm³ that give the coefficient the carriers' own sign, and leave the Fermi level within 0.5 eV of the gap. At 300, 600 and 900 K it is still rising at one of those limits."]}, "run_times": {"this_property": ["r²SCAN+SOC single point with band energies, 3 runs (8 atoms, 243 k-points): from 8 s (bands at 32 k-points) to 12 s (bands at 119 k-points) on 16 vCPUs (AMD EPYC), summing to 31 s.", "r²SCAN+SOC single point with band energies (8 atoms, 243 k-points, bands at 212 k-points): 59 s on 4 vCPUs (Intel Xeon).", "BoltzTraP2, band interpolation and Boltzmann transport, 3 runs (8 atoms, 6 bands): from 12 s (419 irreducible k-points) to 14 s (353 irreducible k-points) on 4 vCPUs (AMD EPYC), summing to 39 s.", "Together these used 15 vCPU-minutes."]}}